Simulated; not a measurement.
{"material": "amorphous SiO₂/largely crystalline HfO₂ with an oxide layer of 75% Mo and 25% Sc", "family": "dipole layers between amorphous silica and largely crystalline hafnia", "design": {"dopant": "Sc", "codopant": "Mo", "share": 75}, "added_cations_1e14_per_cm2": {"Mo": 5.44, "Sc": 1.81}, "method": "Learned potentials made this structure. NEP89 quenched the two films, and PET-MAD relaxed them, and then, with every mass set to 25 u, melted the middle of the stack at 5000 K, held it at 3200 K for 4.5 ps, cooled it to 1400 K in 9 ps and then to 100 K, and relaxed it. r²SCAN at 500 eV (PAW, Γ point, dipole correction) then relaxed it for up to 12 steps, towards 0.12 eV/Å. Atoms tagged 0 stayed where the potentials put them, and those tagged 2 moved as one body. The undoped stacks' and crystalline oxides' values were calculated beforehand in the DFT code, with the same PAW files. A threshold shift is the vacuum step of a blank, which is the same stack with a layer of HfO₂, less this stack's.", "check_against_measurements": "This method missed its check: for six elements, differences between mean shifts were 0.32 V off, where 0.25 was allowed and predicting no change gives 0.44. That supports a large change's direction, and not its size. The other quantities are unchecked. No measured shift was compared for Mo. Measured with Sc alone, in other stacks: −0.05 V for a whole film of its oxide, with fixed charge taken out (Adachi et al., ECS Transactions 11(4), 157, 2007).", "limits": "There is no silicon channel, gate metal or fixed charge, and the layer was put at the interface by hand. The potentials have no explicit long-range electrostatics. PET-MAD's energies favour large dipoles more than r²SCAN's do, so it probably exaggerates differences between layers. The slab's free faces can set its gap. The melt's height is fixed by an assumed volume for each oxide, which the added thickness mostly repeats.", "note": "This is one small glass. Its step scatters from glass to glass by 0.6 to 1.2 V, depending on the layer, so only the mean of many is a prediction. A state's shares are as the DFT code divides it among the atoms, and another division would give other shares.", "zero_of_the_shifts": "The blank only adds HfO₂ to HfO₂, which should shift nothing, yet its vacuum step lies 0.26 ± 0.05 V from that of the stack with no layer, for an unknown cause. So the zero of these shifts is unsure by about that much, and those from the blank were mostly more negative than the measured ones. This layer's mean shift is negative from the blank and positive from the stack with no layer, so the calculation doesn't show which way it moves a threshold.", "threshold_shift_of_all_cells_V": {"mean": -0.142, "standard_error": 0.07, "cells": 127, "mean_from_the_stack_with_no_layer": 0.121}, "r2SCAN": {"vacuum_step_hafnia_less_silica_eV": -0.972, "slab_gap_eV": 2.159, "highest_filled_state_shares": {"O": 0.95, "Si": 0.0, "Hf": 0.05, "Mo": 0.0, "Sc": 0.0}, "lowest_empty_state_shares": {"O": 0.36, "Si": 0.02, "Hf": 0.0, "Mo": 0.62, "Sc": 0.0}, "threshold_shift_V": -0.655, "largest_force_left_eV_per_angstrom": 0.071, "dopants": {"Mo": {"effective_coordination_number": 4.34, "oxygen_bond_angstrom": 1.808, "share_of_its_oxygens_on_Si": 0.19, "share_of_its_oxygens_on_Hf": 0.67}, "Sc": {"effective_coordination_number": 4.31, "oxygen_bond_angstrom": 2.035, "share_of_its_oxygens_on_Si": 0.11, "share_of_its_oxygens_on_Hf": 0.89}}, "Si_O_Si_bridges": 44, "oxygens_on_one_Si": 8, "O_O_bonds": 0}, "structure_from_the_learned_potentials": {"cell_angstrom": [10.5, 10.5, 31.0], "elements": "O O O Si O Si Si Si O O O O O O Si O Si Si O O O O O O Si O Si O O Si Si Si O Si O O O Si Si O O O O O O O O Si O O O Si O Si O O O O O O Si O Si O Si O Si O Si O Si O O O O O O O Hf O O O O O O Hf Hf Hf O Hf O Hf O O Hf O O O O O O O O O O Hf O O Hf O O O O Hf O Hf Hf O O O O Hf O Hf O O Hf O O O Hf Hf O O Hf Hf Hf Hf O Hf Hf O O Hf Mo O O O Mo O O Mo O O O Mo O O Mo Mo O O O O O O Sc O Sc O O O O", "tags": "10100011111111100111100011000101010111110011101110101110000000100111000011211211212212221111122212121121122211221111222221211221111121222221222111111111111111111111111111111", "positions_angstrom": [[5.813, 7.984, 11.803], [4.009, 0.845, 6.093], [1.203, 1.017, 14.205], [4.506, 9.771, 6.208], [3.148, 3.468, 6.56], [2.521, 4.906, 7.156], [3.395, 5.061, 10.117], [8.336, 3.053, 9.335], [5.281, 10.435, 12.661], [9.786, 5.797, 10.923], [10.158, 2.761, 13.123], [10.331, 9.075, 12.764], [1.875, 5.166, 10.669], [8.474, 7.284, 12.605], [6.571, 2.347, 14.453], [4.399, 2.02, 8.453], [7.486, 9.611, 6.399], [5.228, 2.689, 9.667], [5.251, 2.508, 13.501], [5.496, 1.737, 10.935], [7.726, 9.783, 12.214], [7.993, 0.663, 6.258], [10.472, 0.589, 6.642], [8.596, 8.468, 5.985], [6.202, 9.546, 11.695], [7.051, 5.895, 10.833], [9.773, 7.464, 6.541], [3.448, 8.718, 5.496], [9.188, 4.302, 8.67], [4.807, 1.47, 12.364], [3.411, 1.947, 7.155], [8.388, 5.903, 11.777], [0.634, 7.739, 5.651], [0.21, 2.212, 14.529], [2.069, 1.305, 7.814], [3.187, 1.433, 12.488], [2.394, 9.562, 13.093], [8.928, 8.733, 12.034], [0.811, 6.304, 11.083], [6.702, 3.207, 9.162], [2.666, 6.396, 6.448], [0.243, 10.16, 9.038], [9.138, 8.65, 10.423], [4.201, 3.71, 10.396], [0.962, 3.499, 15.206], [9.349, 5.873, 6.468], [5.963, 9.857, 10.115], [2.655, 0.551, 13.746], [1.044, 7.701, 10.255], [8.902, 1.745, 8.536], [6.679, 3.697, 15.313], [9.834, 4.478, 7.182], [4.28, 6.165, 10.883], [8.705, 3.09, 12.504], [8.676, 2.859, 10.902], [1.863, 9.152, 7.337], [10.144, 7.732, 8.118], [6.03, 9.548, 5.626], [9.42, 3.087, 6.376], [0.948, 4.583, 7.33], [9.185, 1.55, 6.936], [3.348, 5.159, 8.514], [5.727, 6.836, 10.673], [7.209, 9.273, 7.962], [2.166, 7.961, 6.222], [7.748, 2.128, 13.357], [10.42, 8.599, 9.448], [8.322, 4.642, 12.767], [1.078, 0.036, 7.698], [4.611, 9.432, 7.805], [5.838, 8.989, 8.76], [5.655, 7.423, 9.148], [6.954, 1.942, 20.512], [2.644, 4.797, 21.331], [1.66, 4.372, 25.451], [1.228, 2.191, 17.405], [6.802, 4.192, 18.291], [4.099, 0.863, 25.501], [4.909, 0.39, 16.497], [4.602, 5.95, 19.24], [1.695, 2.625, 23.494], [3.041, 7.454, 14.345], [1.659, 0.872, 25.448], [6.912, 7.866, 25.452], [10.446, 1.054, 21.764], [5.537, 4.366, 23.978], [0.289, 4.368, 23.976], [8.205, 6.115, 25.076], [4.525, 2.356, 17.062], [6.226, 3.865, 20.241], [4.433, 2.847, 19.831], [1.182, 6.048, 21.117], [0.883, 10.15, 17.22], [4.102, 4.365, 25.502], [5.536, 0.864, 23.979], [9.35, 0.868, 25.504], [9.7, 1.543, 18.895], [1.697, 9.616, 23.494], [1.96, 9.848, 20.569], [9.353, 4.367, 25.501], [6.58, 8.235, 19.216], [6.688, 5.928, 20.644], [9.668, 2.619, 23.686], [9.46, 4.105, 16.818], [3.965, 8.517, 19.714], [8.203, 9.614, 25.077], [9.673, 9.62, 23.688], [4.42, 2.614, 23.688], [3.426, 3.009, 21.641], [10.463, 4.472, 21.835], [6.947, 6.117, 23.492], [9.671, 6.117, 23.682], [8.738, 9.958, 17.419], [2.075, 9.076, 18.614], [0.159, 4.081, 18.954], [2.901, 6.118, 17.953], [8.202, 2.616, 25.078], [4.422, 9.614, 23.686], [6.948, 9.611, 23.495], [6.912, 4.369, 25.448], [1.661, 7.865, 25.445], [8.759, 8.014, 19.294], [1.698, 6.113, 23.489], [8.749, 4.916, 18.561], [4.975, 7.795, 21.864], [4.422, 6.114, 23.685], [0.286, 0.87, 23.978], [3.767, 0.997, 21.994], [1.87, 2.389, 20.266], [2.674, 4.107, 17.866], [3.616, 9.642, 21.61], [10.416, 2.704, 20.569], [9.353, 7.865, 25.498], [5.207, 4.097, 21.922], [0.289, 7.866, 23.973], [5.54, 7.864, 23.978], [2.953, 6.114, 25.074], [2.952, 2.616, 25.077], [4.102, 7.864, 25.502], [3.009, 2.162, 18.484], [2.953, 9.613, 25.076], [6.945, 2.615, 23.495], [6.909, 0.865, 25.448], [8.459, 5.919, 21.697], [0.752, 3.996, 17.002], [0.636, 8.24, 15.164], [8.384, 10.038, 20.169], [9.698, 6.225, 20.031], [9.955, 0.66, 17.311], [8.334, 4.042, 20.496], [4.481, 5.852, 16.49], [4.522, 7.376, 15.378], [3.334, 0.196, 18.103], [1.913, 6.949, 19.464], [5.729, 6.879, 14.33], [6.794, 0.294, 19.92], [2.89, 7.935, 17.162], [1.044, 6.63, 12.684], [1.295, 8.205, 13.637], [5.345, 7.352, 20.114], [0.044, 8.874, 19.273], [5.211, 8.854, 16.105], [1.173, 5.734, 16.837], [9.687, 1.554, 15.667], [5.597, 10.114, 21.004], [0.576, 7.8, 21.928], [5.527, 4.059, 16.764], [6.202, 0.337, 18.273], [10.494, 9.622, 21.188], [3.603, 0.439, 15.017], [8.415, 6.698, 17.877], [6.42, 1.066, 15.422], [8.403, 7.812, 21.343]]}, "structure_after_r2SCAN": {"cell_angstrom": [10.5, 10.5, 31.0], "elements": "O O O Si O Si Si Si O O O O O O Si O Si Si O O O O O O Si O Si O O Si Si Si O Si O O O Si Si O O O O O O O O Si O O O Si O Si O O O O O O Si O Si O Si O Si O Si O Si O O O O O O O Hf O O O O O O Hf Hf Hf O Hf O Hf O O Hf O O O O O O O O O O Hf O O Hf O O O O Hf O Hf Hf O O O O Hf O Hf O O Hf O O O Hf Hf O O Hf Hf Hf Hf O Hf Hf O O Hf Mo O O O Mo O O Mo O O O Mo O O Mo Mo O O O O O O Sc O Sc O O O O", "tags": "10100011111111100111100011000101010111110011101110101110000000100111000011211211212212221111122212121121122211221111222221211221111121222221222111111111111111111111111111111", "positions_angstrom": [[5.796, 8.004, 11.8], [4.009, 0.845, 6.093], [1.193, 1.258, 14.315], [4.506, 9.771, 6.208], [3.148, 3.468, 6.56], [2.521, 4.906, 7.156], [3.394, 5.072, 10.12], [8.341, 3.053, 9.342], [5.235, 10.45, 12.663], [9.804, 5.822, 10.956], [10.135, 2.914, 13.161], [10.299, 9.13, 12.765], [1.881, 5.201, 10.688], [8.452, 7.328, 12.599], [6.545, 2.466, 14.444], [4.399, 2.02, 8.453], [7.486, 9.611, 6.399], [5.223, 2.689, 9.67], [5.239, 2.566, 13.469], [5.457, 1.733, 10.937], [7.694, 9.822, 12.196], [7.993, 0.663, 6.258], [10.472, 0.589, 6.642], [8.596, 8.468, 5.985], [6.168, 9.571, 11.693], [7.068, 5.941, 10.798], [9.773, 7.464, 6.541], [3.448, 8.718, 5.496], [9.188, 4.302, 8.67], [4.773, 1.493, 12.374], [3.411, 1.947, 7.155], [8.383, 5.953, 11.767], [0.634, 7.739, 5.651], [0.193, 2.457, 14.596], [2.069, 1.305, 7.814], [3.155, 1.502, 12.516], [2.277, 9.714, 13.218], [8.907, 8.778, 12.032], [0.826, 6.347, 11.115], [6.705, 3.198, 9.179], [2.666, 6.396, 6.448], [0.243, 10.16, 9.038], [9.123, 8.659, 10.42], [4.198, 3.719, 10.39], [0.921, 3.771, 15.238], [9.349, 5.873, 6.468], [5.933, 9.867, 10.109], [2.598, 0.705, 13.819], [1.045, 7.728, 10.257], [8.902, 1.745, 8.536], [6.639, 3.847, 15.259], [9.834, 4.478, 7.182], [4.287, 6.172, 10.88], [8.682, 3.152, 12.506], [8.696, 2.873, 10.909], [1.863, 9.152, 7.337], [10.144, 7.732, 8.118], [6.03, 9.548, 5.626], [9.42, 3.087, 6.376], [0.948, 4.583, 7.33], [9.185, 1.55, 6.936], [3.348, 5.159, 8.514], [5.727, 6.853, 10.673], [7.209, 9.273, 7.962], [2.166, 7.961, 6.222], [7.731, 2.192, 13.364], [10.408, 8.605, 9.45], [8.252, 4.691, 12.743], [1.078, 0.036, 7.698], [4.611, 9.432, 7.805], [5.838, 8.989, 8.76], [5.655, 7.423, 9.148], [6.992, 2.329, 20.446], [2.629, 5.185, 21.352], [1.672, 4.773, 25.488], [1.218, 2.499, 17.462], [6.78, 4.578, 18.302], [4.111, 1.264, 25.538], [4.875, 0.627, 16.562], [4.594, 6.334, 19.297], [1.707, 3.026, 23.532], [2.995, 7.62, 14.432], [1.671, 1.273, 25.485], [6.924, 8.268, 25.489], [10.446, 1.434, 21.812], [5.549, 4.767, 24.015], [0.3, 4.77, 24.013], [8.217, 6.516, 25.113], [4.525, 2.621, 17.082], [6.228, 4.248, 20.256], [4.439, 3.212, 19.861], [1.157, 6.434, 21.143], [0.903, 10.458, 17.25], [4.114, 4.766, 25.539], [5.548, 1.265, 24.016], [9.361, 1.269, 25.541], [9.725, 1.863, 18.966], [1.709, 10.018, 23.531], [1.945, 10.218, 20.603], [9.364, 4.768, 25.538], [6.581, 8.646, 19.307], [6.682, 6.332, 20.699], [9.68, 3.021, 23.723], [9.434, 4.416, 16.859], [3.957, 8.885, 19.786], [8.215, 10.016, 25.114], [9.685, 10.021, 23.725], [4.432, 3.016, 23.725], [3.428, 3.408, 21.666], [10.449, 4.862, 21.869], [6.959, 6.519, 23.53], [9.683, 6.518, 23.719], [8.764, 10.244, 17.532], [2.076, 9.383, 18.673], [0.164, 4.44, 18.985], [2.898, 6.408, 18.004], [8.214, 3.018, 25.116], [4.433, 10.015, 23.723], [6.96, 10.012, 23.532], [6.923, 4.77, 25.486], [1.673, 8.267, 25.482], [8.758, 8.4, 19.281], [1.71, 6.515, 23.526], [8.743, 5.288, 18.562], [5.006, 8.207, 21.916], [4.434, 6.516, 23.722], [0.298, 1.272, 24.015], [3.704, 1.391, 22.049], [1.866, 2.769, 20.303], [2.681, 4.401, 17.857], [3.598, 10.043, 21.667], [10.411, 3.076, 20.608], [9.365, 8.266, 25.535], [5.218, 4.484, 21.947], [0.3, 8.267, 24.01], [5.552, 8.265, 24.016], [2.964, 6.515, 25.111], [2.963, 3.018, 25.114], [4.113, 8.265, 25.539], [3.017, 2.492, 18.526], [2.965, 10.014, 25.113], [6.957, 3.016, 23.533], [6.92, 1.267, 25.486], [8.463, 6.317, 21.73], [0.735, 4.301, 17.036], [0.504, 8.264, 15.19], [8.393, 10.41, 20.234], [9.695, 6.598, 20.034], [9.978, 0.964, 17.388], [8.324, 4.441, 20.517], [4.48, 6.106, 16.548], [4.512, 7.622, 15.44], [3.332, 0.509, 18.159], [1.907, 7.294, 19.486], [5.712, 7.12, 14.388], [6.799, 0.654, 19.946], [2.91, 8.22, 17.216], [1.062, 6.715, 12.703], [1.252, 8.28, 13.703], [5.342, 7.725, 20.172], [0.055, 9.22, 19.314], [5.206, 9.087, 16.18], [1.18, 6.03, 16.864], [9.661, 1.832, 15.743], [5.559, 10.583, 21.052], [0.593, 8.184, 21.964], [5.549, 4.298, 16.741], [6.205, 0.646, 18.302], [10.469, 10.004, 21.224], [3.584, 0.618, 15.061], [8.388, 7.063, 17.89], [6.39, 1.228, 15.459], [8.456, 8.199, 21.363]]}, "run_times": ["melt and quench of 2 cells with the learned potential PET-MAD, 64 runs (173 atoms): 3,276 to 6,754 s each on 4 vCPUs (AMD EPYC).", "r²SCAN relaxation, 128 runs (173 atoms): 110 to 1,056 s each on 16 vCPUs (AMD EPYC, Intel Xeon).", "HSE06 single point, 4 runs (173 atoms): 512 to 878 s each on 16 vCPUs (AMD EPYC, Intel Xeon)."]}